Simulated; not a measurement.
{"formula": "LiCa3SbO6", "space_group": "R-3c", "property": "effective masses", "method": {"name": "r²SCAN without spin–orbit coupling or phonons, as the bare bands' conductivity masses, averaged over each edge's carriers at 300 K", "program": "The DFT code and BoltzTraP2 26.3.1"}, "notes": ["A carrier's mass is the harmonic mean over directions.", "The distance to the next band is the least at one k-point, among the states within 0.1 eV of the edge.", "Coordinates of k are in the reciprocal axes of the conventional cell.", "The remaining notes are on the crystal's structure and ground state.", "The gap in r²SCAN is typically 20 to 30% too narrow, by our tests."], "caution": "Some of these results are doubtful; see the notes after them.", "values": {"electron_mass_mₑ": 0.47, "electron_masses_by_direction_mₑ": {"in the ab plane": 0.47, "along c": 0.47}, "electron_density_of_states_mass_mₑ": 0.46, "effective_density_of_conduction_states_at_300_K_per_cm3": 7.9e+18, "conduction_bottom_at": "Γ", "distance_to_the_next_conduction_band_eV": 1.19, "hole_mass_mₑ": 3.4, "hole_masses_by_direction_mₑ": {"in the ab plane": 3.5, "along c": 3.4}, "hole_density_of_states_mass_mₑ": 8.6, "effective_density_of_valence_states_at_300_K_per_cm3": 6.4e+20, "valence_top_at": "near k = (0, 0, 1.35)", "distance_to_the_next_valence_band_eV": 0.0}, "structure": {"cell": {"a": 9.388, "c": 10.825}, "sites": [["Li", "6a", 0, 0, 0.25], ["Ca", "18e", 0.3455, 0, 0.25], ["Sb", "6b", 0, 0, 0], ["O", "36f", 0.0335, 0.1865, 0.3945]], "relaxed_in": "r²SCAN", "starting_structure": "a calculated one from the Materials Cloud three-dimensional crystals database, as copied in the data set Massive Atomic Diversity"}, "ground_state": {"method": "r²SCAN", "program": "dft", "energy_above_hull_meV_per_atom": 0, "magnetic_order": "none"}, "notes_on_the_results": {"notes": ["HSE06 puts the valence top at zone-boundary point k = (0.5, 0.5, 0), so the holes' masses may differ from these."], "on_the_method": {"known_error": "We have no test on bands as narrow as its holes', whose masses depend strongly on the functional, and whose real carriers often hop as small polarons, while in our tests the electrons' masses of 12 semiconductors were 8% off HSE06's."}}, "run_times": {"this_property": ["r²SCAN single point with band energies, 3 runs (22 atoms, 54 k-points): from 11 s (bands at 1 k-point) to 24 s (bands at 28 k-points) on 4 vCPUs, summing to 54 s.", "r²SCAN single point with band energies, 4 runs (22 atoms, 54 k-points): from 21 s (bands at 180 k-points) to 50 s (bands at 320 k-points) on 16 vCPUs, summing to 2.4 min.", "BoltzTraP2, band interpolation and Boltzmann transport (22 atoms, 7 bands, 436 irreducible k-points): 10 s on 4 vCPUs (Intel Xeon).", "Together these used 42 vCPU-minutes."]}}